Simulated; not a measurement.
{"formula": "Pt2Cu5Ge", "space_group": "Pbam", "property": "Bader charges", "method": {"name": "r²SCAN, with Bader's analysis of the density", "program": "our DFT code", "known_error": "In our tests on over 100 crystals, our DFT code's and VASP's mean charges of an element differed by 0.01 e in the median, and by about 0.3 e at most, in perchlorates, where our DFT code's match a calculation with all the electrons."}, "notes": ["A Bader charge is not an oxidation state: in a salt it's usually smaller, and in an alloy it also counts how the atoms share the space.", "Our own script averages the atoms' charges, and gives any maximum of the density on a bond between two like atoms of a non-metal or metalloid to those atoms.", "Electrons between the atoms, as in an electride, count as an atom's unless the density has a maximum there.", "The values leave out spin–orbit coupling."], "values": {"mean_charges_e": {"Pt": -0.75, "Cu": 0.21, "Ge": 0.45}, "mean_basin_volumes_Å3": {"Pt": 17.9, "Cu": 10.9, "Ge": 12.7}}, "structure": {"cell": {"a": 5.286, "b": 10.535, "c": 3.704}, "sites": [["Pt", "4g", 0.2254, 0.3805, 0], ["Cu", "2b", 0, 0, 0.5], ["Cu", "4g", 0.2193, 0.1328, 0], ["Cu", "4h", 0.0287, 0.7514, 0.5], ["Ge", "2d", 0, 0.5, 0.5]], "relaxed_in": "r²SCAN", "starting_structure": "a calculated one from the Alexandria database"}, "ground_state": {"method": "r²SCAN", "program": "our DFT code", "energy_above_hull_meV_per_atom": 15, "magnetic_order": "none"}, "run_times": {"this_property": ["Our DFT code, r²SCAN single point with Bader charges (16 atoms, 420 k-points): 57 s on 16 vCPUs (Intel Xeon)."]}}